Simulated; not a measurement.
{"formula": "Mg2SnGeP4", "space_group": "I-4", "property": "point defect", "of": {"defect": "Li on Mg's site", "site": ["Mg", "2c", 0, 0.5, 0.25]}, "method": {"name": "r²SCAN supercell at one k-point, searched from several starting structures in PBEsol, corrected for its size, and set against HSE06's band edges", "program": "VASP 6.6.1, with our DFT code for the band edges and the permittivity, and pydefect 0.10.1 for the correction", "known_error": "Twenty-four acceptors' levels were 0.26 eV from measured ones on average, and mostly too deep; formation energies were 0.5 eV off for Schottky and Frenkel pairs, nearly all in halides, and a like calculation of neutral oxygen vacancies was 0.8 eV off."}, "notes": ["The remaining notes are on the crystal's structure and ground state.", "The gap in r²SCAN is typically 20 to 30% too narrow, by our tests."], "caution": "Some of these results are doubtful; see the notes after them.", "structure": {"cell": {"a": 5.827, "c": 11.085}, "sites": [["Mg", "2a", 0, 0, 0], ["Mg", "2c", 0, 0.5, 0.25], ["Sn", "2b", 0, 0, 0.5], ["Ge", "2d", 0, 0.5, 0.75], ["P", "8g", 0.2329, 0.2652, 0.6309]], "relaxed_in": "r²SCAN", "starting_structure": "a calculated one from the Open Quantum Materials Database"}, "values": {"host_band_gap_eV": 2.27, "stable_charges": [0, -1], "transition_levels": [{"charges": "0/-1", "above_valence_band_eV": 0.1, "below_conduction_band_eV": 2.17, "kind": "probably a shallow acceptor"}], "formation_energy_with_fermi_level_at_valence_band_top_eV": {"+1": 2.09, "0": 1.75, "-1": 1.86}, "formation_energy_with_fermi_level_in_mid_gap_eV": 0.72, "growth_for_these_energies": {"favours_the_defect": "most", "chemical_potentials_from_elements_at_0_K_eV": {"Li": -1.27, "Mg": -1.25}, "in_equilibrium_with": ["the phases into which the crystal would decompose, in its place", "solid Mg₃P₂ from the Materials Project", "solid MgP₄ from the Materials Project", "solid LiMgP from the Materials Project"]}, "unpaired_electrons": {"0": 1, "-1": 0}}, "ground_state": {"method": "r²SCAN", "program": "our DFT code", "energy_above_hull_meV_per_atom": 7, "magnetic_order": "none"}, "notes_on_the_results": {"notes": ["Charges from +3 to −1 were calculated, in a supercell of 48 atoms whose images lie 10.8 Å apart. There, at one mean-value k-point, away from Γ, VASP relaxed 16 defect structures with PBEsol, and then, with r²SCAN, the best at each charge that the defect held. A relaxation stops, often at its first step in the second functional, once it is predicted to gain under 4 meV more in the first or 8 meV in the second, and that gain is counted. One that runs out of steps may have up to 50 meV left. The size correction (after Kumagai and Oba) uses a static permittivity of 10.5 to 11.1 by axis. Of two sites it is on the one that is lowest at a charge of −1, by 0.04 eV in PBEsol. Its other charges were started only there, and on another site its levels may differ.", "Aligned by the mean electrostatic potential, HSE06's valence-band top lies 0.28 eV below r²SCAN's, and its conduction-band bottom 0.11 eV above r²SCAN's, whose gap is 1.89 eV with the supercell's settings. These values leave out spin–orbit coupling, which hardly changes the ground state's gap. Unless it is said below, a deep level stays put while those edges move, so its depth changes by that edge's shift.", "No positive state was found to be stable in the gap (though the crossing (+1/0) lies only 0.34 eV inside the valence band). At a charge of 0 the hole has a wide orbital made of the band's own states, so that hole's energy is counted from the valence-band top, and moves with it from r²SCAN to HSE06.", "At a charge of −1, it has 4 P at 2.48 Å, where Mg had 4 P at 2.56 Å. At a charge of 0, with one unpaired electron and 47% of the atoms' spin on two P, it has 4 P at 2.45 to 2.62 Å, where Mg had 4 P at 2.56 Å.", "At a charge of +1 it or the atoms near it can rearrange, but the best such structure that was found misses being stable by 0.34 eV where it comes nearest: it has 4 P at 2.36 to 2.55 Å, where Mg had 4 P at 2.56 Å, and lies 0.5 Å off the site, and 2 P atoms have moved 0.9 Å off their sites, and two P have formed a bond of 2.32 Å.", "These energies put the crystal 7 meV per atom above its competing phases of other formulas, which is within the functional's error, so it is taken as level with them, which narrows the chemical potentials' range or fixes them.", "With the Fermi level at the valence-band top, the formation energy is 3.22 eV at a charge of +3 and 2.45 eV at +2. By these runs those charges are never stable, and in a larger cell the defect may not keep them.", "With the Fermi level less than 0.42 eV below the conduction-band bottom its energy is below zero, so it would form until it had pushed the Fermi level back.", "The level (0/−1) is probably shallow, since nearly all of its depth is the correction for the cell's size. Only the nearest neighbours are listed, so longer bonds may be left out."]}, "run_times": {"this_property": ["Our DFT code, r²SCAN single point (8 atoms, 4×4×4 k-mesh): 5 s on 4 vCPUs (Intel Xeon 6975P-C).", "Our DFT code, HSE06 single point with band energies (8 atoms, 4×4×4 k-mesh, bands at 2 k-points): 51 s on 16 vCPUs (AMD EPYC).", "Our DFT code, r²SCAN single point with band energies (8 atoms, 5×5×5 k-mesh, bands at 4 k-points): 8 s on 4 vCPUs (AMD EPYC).", "Our DFT code, r²SCAN DFPT Γ-point phonons, permittivity and Born charges with their ground state (8 atoms, 75 k-points, 7×7×7 k-mesh for the density and further k-points of its own for the field's response): 69 s on 4 vCPUs (AMD EPYC 9R45).", "pydefect, finite-size charge corrections, 18 runs: 2 to 4 s each on 4 vCPUs, summing to 42 s.", "Its runs, timed or not, include those on the perfect crystal, and any on an element, but not those behind its hull of competing phases."]}}